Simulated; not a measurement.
{"formula": "Ca2MnGaO5", "space_group": "Ima2", "property": "electric field gradients and quadrupole couplings", "method": {"name": "r²SCAN+U (U = 1.7 eV on Mn)", "program": "dft", "known_error": "In our tests on 74 crystals, none a known magnet or with a U, 83 quadrupole couplings lay typically 10% from the measured ones, but small ones can be far off, and in four salts with nearly degenerate d orbitals Fe's Mössbauer splittings were mostly 1.6 to 3 times too large."}, "notes": ["The gradients are for atoms at rest. Vzz is the tensor's principal value of largest size. A coupling is the size of eQVzz/h, for the isotope's tabulated quadrupole moment Q (Stone, IAEA, INDC(NDS)-0833, 2021). A site's number counts its element's sites in the structure's order.", "The gradients are those of the magnetic state, whose order, uneven filling of the orbitals or slight distortion can give a site a gradient or an asymmetry that the structure's symmetry forbids. Where it makes a site's atoms differ, the largest is given. An NQR line leaves out the hyperfine field of that order, which would split it.", "The remaining notes are on the crystal's structure and ground state.", "r²SCAN+U can choose the wrong magnetic order, or give one to a crystal that really has none."], "caution": "Some of these results are doubtful; see the notes after them.", "values": {"sites": {"Ca": {"Vzz_1e21_V_per_m2": -1.85, "asymmetry": 0.95, "isotope": "43Ca", "quadrupole_coupling_size_MHz": 1.83, "highest_NQR_line_MHz": 0.354}, "Mn": {"Vzz_1e21_V_per_m2": 1.17, "asymmetry": 0.09, "isotope": "55Mn", "quadrupole_coupling_size_MHz": 9.34, "highest_NQR_line_MHz": 2.8}, "Ga": {"Vzz_1e21_V_per_m2": -7.72, "asymmetry": 0.31, "Vzz_axis": "along a", "isotope": "69Ga", "quadrupole_coupling_size_MHz": 31.9, "highest_NQR_line_MHz": 16.2}, "O1": {"Vzz_1e21_V_per_m2": 6.8, "asymmetry": 0.62, "isotope": "17O", "quadrupole_coupling_size_MHz": 4.21, "highest_NQR_line_MHz": 1.19}, "O2": {"Vzz_1e21_V_per_m2": 8.05, "asymmetry": 0.13, "isotope": "17O", "quadrupole_coupling_size_MHz": 4.98, "highest_NQR_line_MHz": 1.49}, "O3": {"Vzz_1e21_V_per_m2": 7.01, "asymmetry": 0.28, "isotope": "17O", "quadrupole_coupling_size_MHz": 4.34, "highest_NQR_line_MHz": 1.28}}}, "structure": {"cell": {"a": 14.937, "b": 5.555, "c": 5.318}, "sites": [["Ca", "8c", 0.1091, 0.0272, 0], ["Mn", "4a", 0, 0, 0.4882], ["Ga", "4b", 0.25, 0.5678, 0.031], ["O", "4b", 0.25, 0.6228, 0.3836], ["O", "8c", 0.0134, 0.7459, 0.2398], ["O", "8c", 0.1438, 0.0719, 0.4512]], "relaxed_in": "r²SCAN+U (U = 1.7 eV on Mn)", "starting_structure": "a calculated one from the Materials Project"}, "ground_state": {"method": "r²SCAN+U", "program": "dft", "energy_above_hull_meV_per_atom": 0, "magnetic_order": "ferromagnetic", "kind_of_order_is_decided_in_this_method": false}, "notes_on_the_results": {"notes": ["By Löwdin's projections, Ga's p orbital along the axis of Vzz holds 0.48 electrons, and the two across it 0.44 each on average. These counts move charge from anions to cations, so they compare only between sites with like neighbours, and to about 0.03 electron. In our tests an imbalance of under 0.2 electron followed the gradient poorly.", "At Ca, Mn, O1, O2 and O3, a coarser mesh of k-points may change the gradient by up to a quarter, or by 0.04 × 10²¹ V/m² where it is small.", "Where the asymmetry is near 1, Vzz's sign and axis say little.", "The remaining notes are on the crystal's structure and ground state.", "The gap depends on the magnetic order: on the k-points of the final runs in r²SCAN+U, an order with opposed spins at +12.6 meV per Mn has a gap of about 1.3 eV, where the given order has none.", "The electrons with a U may settle in several states, and this is the lowest that a search found in this cell.", "The crystal comes out as a metal with its U, which suits insulators: a U favours moments, and an order of charges or orbitals that would open a gap can be missed."]}, "run_times": {"this_property": ["r²SCAN+U single point with electric field gradients, 2 runs (18 atoms, spin-polarised): 63 s (400 k-points) and 1.8 min (864 k-points) on 16 vCPUs (AMD EPYC).", "r²SCAN+U single point (18 atoms, 480 k-points, spin-polarised): 69 s on 16 vCPUs (AMD EPYC).", "Together these used 64 vCPU-minutes."]}}